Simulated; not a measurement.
{"material": "Cd₀.₀₆₂₅Mg₀.₉₃₇₅S/AlP₀.₇₅Sb₀.₂₅ on Ge(110)", "family": "junctions between semiconductors of different families", "design": {"substrate": "Ge", "face": "110", "first": "Cd0.0625Mg0.9375S", "second": "AlP0.75Sb0.25"}, "junction": "Cd₀.₀₆₂₅Mg₀.₉₃₇₅S/AlP₀.₇₅Sb₀.₂₅ on Ge(110)", "substrate": "Ge", "face": "110", "method": "VASP. Each layer is strained to the substrate's lattice and relaxed in r²SCAN+rVV10. Its band edges are HSE06's, plus the shift that spin–orbit coupling gives the valence edge in r²SCAN. A superlattice of the two, relaxed in r²SCAN, lines them up. An alloy's conduction edge is the centre of its lowest unfolded valley. Its valence edge comes from the centre of its cell's three top levels, split again by the standard three-band formula, with its parents' calculated splitting under this strain and the cell's own strength of spin–orbit coupling.", "check_against_measurements": {"summary": "Against 14 measured junctions between families, the barrier for holes missed by 0.38 eV on average and by up to 0.75. Ten have germanium or its tin alloy as one side, six of them from one laboratory, and all ten steps came out too large in size. Only two join a III–V to a II–VI, and both came out about 0.2 eV too small. The other two, with silicon and copper chloride, came out 0.6 eV too small, and silicon-rich layers were left out of these rules after that was seen. Ten were measured on (001), where the offset depends on the interface's make-up, and all were calculated on (110). Barriers for electrons missed by 0.34 on average, their changes were no better than predicting none, and the gaps weren't scored.", "properties": {"barrier for holes": {"bar": "missed, with values 0.38 eV off on average against a bar of 0.34, though its error in a change is 0.17 where predicting no change has 0.49", "least_change_taken_as_resolved": "0.65 eV"}}, "failed": {"barrier for electrons": "an error in a change of 0.34 eV, against a bar of 0.17 and 0.33 for predicting no change"}}, "limits": "The atoms are at rest and the interfaces abrupt. Each layer is taken as coherent and uniform, whether or not it could be grown so. This method's gaps are mostly too small, by up to about 0.3 eV in cubic III–V compounds, 0.5 in cubic II–VI ones and 0.9 in ZnO, so it can close a narrow gap that is really open. Real interfaces between families mix and dope each other, which is left out. Against the centre of the top levels in cells of 256 atoms, in r²SCAN without spin–orbit coupling, an alloy's valence edge was mostly within 0.04 eV, but up to 0.12 too low in alloys of very unlike anions, whose highest, partly localised level lay up to 0.18 above it. The small cell also mixes the valleys, so the conduction edge can lie 0.3 eV above the cell's lowest level, and is then uncertain by about 0.1.", "definition": "A barrier is the step in energy that a carrier meets in passing from the first layer into the second, as the mean of the superlattice's two interfaces. For electrons it is the second layer's conduction edge less the first's, and for holes the first layer's valence edge less the second's.", "barriers_eV": {"HSE06": {"electrons": -0.305, "holes": -2.337}, "HSE06 with spin–orbit coupling": {"electrons": -0.305, "holes": -2.42}}, "alignment_as_calculated": "of type I, with both carriers in the second layer, though its smaller barrier is near enough to zero for the method's error to change the type", "first_layer": {"material": "Cd0.0625Mg0.9375S", "cell": "one special quasirandom structure of 32 atoms", "unstrained_a_by_Vegards_law_A": 5.66, "mean_strain_in_plane_percent": -0.18, "strain_along_growth_axis_percent": 0.23, "mean_tensile_stress_in_plane_GPa": -0.2, "mean_bond_lengths_A": {"Cd–S": 2.534, "Mg–S": 2.445}, "band_gap_eV": {"HSE06": 4.281, "HSE06 with spin–orbit coupling": 4.264}, "HSE06_valleys_above_conduction_edge_eV": {"Γ": [0.0], "X": [0.48, 0.48, 0.47], "Δ": [0.68, 0.68, 0.67], "L": [1.75, 1.75, 1.73, 1.73]}, "splitting_of_top_two_valence_bands_from_its_parents_under_this_strain_eV": 0.012, "small_cells_own_highest_level_above_the_valence_edge_eV": 0.016, "structure_before_relaxing": {"cell_A": [[7.99, 0.0, 0.0], [0.0, 11.3, 0.0], [0.0, 0.0, 8.013]], "symbols": ["Cd", "S", "Mg", "S", "Mg", "S", "Mg", "S", "Mg", "S", "Mg", "S", "Mg", "S", "Mg", "S", "Mg", "S", "Mg", "S", "Mg", "S", "Mg", "S", "Mg", "S", "Mg", "S", "Mg", "S", "Mg", "S"], "positions_A": [[0.0, 0.0, 1.002], [0.0, 1.412, 3.005], [1.998, 2.825, 3.005], [1.998, 4.238, 1.002], [0.0, 0.0, 5.008], [0.0, 1.412, 7.011], [1.998, 2.825, 7.011], [1.998, 4.238, 5.008], [0.0, 5.65, 1.002], [0.0, 7.062, 3.005], [1.998, 8.475, 3.005], [1.998, 9.888, 1.002], [0.0, 5.65, 5.008], [0.0, 7.062, 7.011], [1.998, 8.475, 7.011], [1.998, 9.888, 5.008], [3.995, 0.0, 1.002], [3.995, 1.412, 3.005], [5.993, 2.825, 3.005], [5.993, 4.238, 1.002], [3.995, 0.0, 5.008], [3.995, 1.412, 7.011], [5.993, 2.825, 7.011], [5.993, 4.238, 5.008], [3.995, 5.65, 1.002], [3.995, 7.062, 3.005], [5.993, 8.475, 3.005], [5.993, 9.888, 1.002], [3.995, 5.65, 5.008], [3.995, 7.062, 7.011], [5.993, 8.475, 7.011], [5.993, 9.888, 5.008]]}, "structure_after_relaxing": {"cell_A": [[7.99, 0.0, 0.0], [0.0, 11.3, 0.0], [0.0, 0.0, 8.023]], "symbols": ["Cd", "S", "Mg", "S", "Mg", "S", "Mg", "S", "Mg", "S", "Mg", "S", "Mg", "S", "Mg", "S", "Mg", "S", "Mg", "S", "Mg", "S", "Mg", "S", "Mg", "S", "Mg", "S", "Mg", "S", "Mg", "S"], "positions_A": [[-0.0, -0.001, 1.003], [0.0, 1.458, 3.077], [2.001, 2.849, 3.031], [1.996, 4.224, 1.003], [-0.0, -0.023, 5.014], [-0.0, 1.458, 6.952], [2.001, 2.849, 6.998], [2.0, 4.266, 5.014], [-0.0, 5.634, 1.003], [0.0, 7.056, 3.003], [2.002, 8.456, 3.025], [2.062, 9.83, 1.002], [0.0, 5.67, 5.014], [0.0, 7.055, 7.026], [2.002, 8.456, 7.003], [2.005, 9.881, 5.014], [3.995, 0.022, 1.003], [3.995, 1.425, 3.012], [5.989, 2.849, 3.031], [5.995, 4.224, 1.003], [3.995, 0.017, 5.014], [3.995, 1.425, 7.016], [5.989, 2.849, 6.998], [5.99, 4.266, 5.014], [3.995, 5.631, 1.003], [3.995, 7.043, 3.006], [5.989, 8.456, 3.025], [5.928, 9.83, 1.002], [3.995, 5.668, 5.014], [3.995, 7.043, 7.023], [5.989, 8.456, 7.003], [5.985, 9.881, 5.014]]}}, "second_layer": {"material": "AlP0.75Sb0.25", "cell": "one special quasirandom structure of 32 atoms", "unstrained_a_by_Vegards_law_A": 5.639, "mean_strain_in_plane_percent": 0.2, "strain_along_growth_axis_percent": -0.21, "mean_tensile_stress_in_plane_GPa": 0.6, "mean_bond_lengths_A": {"Al–P": 2.396, "Al–Sb": 2.602}, "band_gap_eV": {"HSE06": 1.64, "HSE06 with spin–orbit coupling": 1.54}, "HSE06_valleys_above_conduction_edge_eV": {"X": [0.06, 0.03, 0.0], "Δ": [0.19, 0.17, 0.13], "L": [1.03, 0.99, 1.02, 1.05], "Γ": [1.34]}, "splitting_of_top_two_valence_bands_from_its_parents_under_this_strain_eV": 0.016, "small_cells_own_highest_level_above_the_valence_edge_eV": 0.249, "structure_before_relaxing": {"cell_A": [[7.99, 0.0, 0.0], [0.0, 11.3, 0.0], [0.0, 0.0, 7.965]], "symbols": ["Al", "P", "Al", "P", "Al", "P", "Al", "P", "Al", "P", "Al", "P", "Al", "Sb", "Al", "P", "Al", "P", "Al", "P", "Al", "Sb", "Al", "Sb", "Al", "P", "Al", "P", "Al", "Sb", "Al", "P"], "positions_A": [[0.0, 0.0, 0.996], [0.0, 1.412, 2.987], [1.998, 2.825, 2.987], [1.998, 4.238, 0.996], [0.0, 0.0, 4.978], [0.0, 1.412, 6.97], [1.998, 2.825, 6.97], [1.998, 4.238, 4.978], [0.0, 5.65, 0.996], [0.0, 7.062, 2.987], [1.998, 8.475, 2.987], [1.998, 9.888, 0.996], [0.0, 5.65, 4.978], [0.0, 7.062, 6.97], [1.998, 8.475, 6.97], [1.998, 9.888, 4.978], [3.995, 0.0, 0.996], [3.995, 1.412, 2.987], [5.993, 2.825, 2.987], [5.993, 4.238, 0.996], [3.995, 0.0, 4.978], [3.995, 1.412, 6.97], [5.993, 2.825, 6.97], [5.993, 4.238, 4.978], [3.995, 5.65, 0.996], [3.995, 7.062, 2.987], [5.993, 8.475, 2.987], [5.993, 9.888, 0.996], [3.995, 5.65, 4.978], [3.995, 7.062, 6.97], [5.993, 8.475, 6.97], [5.993, 9.888, 4.978]]}, "structure_after_relaxing": {"cell_A": [[7.99, 0.0, 0.0], [0.0, 11.3, 0.0], [0.0, 0.0, 7.958]], "symbols": ["Al", "P", "Al", "P", "Al", "P", "Al", "P", "Al", "P", "Al", "P", "Al", "Sb", "Al", "P", "Al", "P", "Al", "P", "Al", "Sb", "Al", "Sb", "Al", "P", "Al", "P", "Al", "Sb", "Al", "P"], "positions_A": [[0.023, 0.002, 1.029], [0.022, 1.375, 2.964], [1.985, 2.752, 2.971], [1.974, 4.195, 1.063], [0.002, 0.03, 4.94], [0.037, 1.369, 6.989], [1.867, 2.925, 6.968], [1.968, 4.187, 4.899], [0.006, 5.559, 1.161], [0.022, 7.111, 2.947], [1.978, 8.474, 2.959], [1.972, 9.931, 1.073], [0.141, 5.684, 4.801], [0.019, 7.093, 6.988], [1.997, 8.757, 6.978], [1.974, 9.932, 4.893], [3.978, -0.114, 1.146], [3.967, 1.378, 2.957], [5.995, 2.635, 2.874], [6.016, 4.198, 1.094], [3.996, -0.082, 4.809], [3.979, 1.379, 6.976], [6.147, 2.814, 7.128], [6.005, 4.205, 4.932], [3.989, 5.533, 1.136], [3.971, 7.101, 2.95], [6.013, 8.447, 2.98], [6.019, 9.926, 1.067], [3.839, 5.654, 4.823], [3.973, 7.094, 6.987], [5.992, 8.723, 6.955], [6.018, 9.931, 4.891]]}}, "superlattice_before_relaxing": {"cell_A": [[7.99, 0.0, 0.0], [0.0, 11.3, 0.0], [0.0, 0.0, 31.962]], "symbols": ["Cd", "S", "Mg", "S", "Mg", "S", "Mg", "S", "Mg", "S", "Mg", "S", "Mg", "S", "Mg", "S", "Mg", "S", "Mg", "S", "Mg", "S", "Mg", "S", "Mg", "S", "Mg", "S", "Mg", "S", "Mg", "S", "Cd", "S", "Mg", "S", "Mg", "S", "Mg", "S", "Mg", "S", "Mg", "S", "Mg", "S", "Mg", "S", "Mg", "S", "Mg", "S", "Mg", "S", "Mg", "S", "Mg", "S", "Mg", "S", "Mg", "S", "Mg", "S", "Al", "P", "Al", "P", "Al", "P", "Al", "P", "Al", "P", "Al", "P", "Al", "Sb", "Al", "P", "Al", "P", "Al", "P", "Al", "Sb", "Al", "Sb", "Al", "P", "Al", "P", "Al", "Sb", "Al", "P", "Al", "P", "Al", "P", "Al", "P", "Al", "P", "Al", "P", "Al", "P", "Al", "Sb", "Al", "P", "Al", "P", "Al", "P", "Al", "Sb", "Al", "Sb", "Al", "P", "Al", "P", "Al", "Sb", "Al", "P"], "positions_A": [[0.0, 11.299, 1.003], [0.0, 1.458, 3.077], [2.001, 2.849, 3.031], [1.996, 4.224, 1.003], [0.0, 11.277, 5.014], [7.99, 1.458, 6.952], [2.001, 2.849, 6.998], [2.0, 4.266, 5.014], [0.0, 5.634, 1.003], [0.0, 7.056, 3.003], [2.002, 8.456, 3.025], [2.062, 9.83, 1.002], [0.0, 5.67, 5.014], [0.0, 7.055, 7.026], [2.002, 8.456, 7.003], [2.005, 9.881, 5.014], [3.995, 0.022, 1.003], [3.995, 1.425, 3.012], [5.989, 2.849, 3.031], [5.995, 4.224, 1.003], [3.995, 0.017, 5.014], [3.995, 1.425, 7.016], [5.989, 2.849, 6.998], [5.99, 4.266, 5.014], [3.995, 5.631, 1.003], [3.995, 7.043, 3.006], [5.989, 8.456, 3.025], [5.928, 9.83, 1.002], [3.995, 5.668, 5.014], [3.995, 7.043, 7.023], [5.989, 8.456, 7.003], [5.985, 9.881, 5.014], [0.0, 11.299, 9.026], [0.0, 1.458, 11.099], [2.001, 2.849, 11.054], [1.996, 4.224, 9.026], [0.0, 11.277, 13.037], [7.99, 1.458, 14.975], [2.001, 2.849, 15.021], [2.0, 4.266, 13.037], [0.0, 5.634, 9.026], [0.0, 7.056, 11.026], [2.002, 8.456, 11.048], [2.062, 9.83, 9.025], [0.0, 5.67, 13.037], [0.0, 7.055, 15.049], [2.002, 8.456, 15.026], [2.005, 9.881, 13.037], [3.995, 0.022, 9.026], [3.995, 1.425, 11.035], [5.989, 2.849, 11.053], [5.995, 4.224, 9.026], [3.995, 0.017, 13.037], [3.995, 1.425, 15.039], [5.989, 2.849, 15.021], [5.99, 4.266, 13.037], [3.995, 5.631, 9.026], [3.995, 7.043, 11.029], [5.989, 8.456, 11.048], [5.928, 9.83, 9.025], [3.995, 5.668, 13.037], [3.995, 7.043, 15.046], [5.989, 8.456, 15.026], [5.985, 9.881, 13.037], [0.023, 0.002, 17.075], [0.022, 1.375, 19.01], [1.985, 2.752, 19.017], [1.974, 4.195, 17.108], [0.002, 0.03, 20.985], [0.037, 1.369, 23.034], [1.867, 2.925, 23.013], [1.968, 4.187, 20.944], [0.006, 5.559, 17.207], [0.022, 7.111, 18.993], [1.978, 8.474, 19.004], [1.972, 9.931, 17.119], [0.141, 5.684, 20.847], [0.019, 7.093, 23.033], [1.997, 8.757, 23.024], [1.974, 9.932, 20.939], [3.978, 11.186, 17.192], [3.967, 1.378, 19.003], [5.995, 2.635, 18.919], [6.016, 4.198, 17.139], [3.996, 11.218, 20.855], [3.979, 1.379, 23.022], [6.147, 2.814, 23.174], [6.005, 4.205, 20.978], [3.989, 5.533, 17.181], [3.971, 7.101, 18.995], [6.013, 8.447, 19.025], [6.019, 9.926, 17.113], [3.839, 5.654, 20.869], [3.973, 7.094, 23.033], [5.992, 8.723, 23.001], [6.018, 9.931, 20.936], [0.023, 0.002, 25.033], [0.022, 1.375, 26.968], [1.985, 2.752, 26.975], [1.974, 4.195, 25.066], [0.002, 0.03, 28.943], [0.037, 1.369, 30.992], [1.867, 2.925, 30.971], [1.968, 4.187, 28.902], [0.006, 5.559, 25.165], [0.022, 7.111, 26.951], [1.978, 8.474, 26.962], [1.972, 9.931, 25.077], [0.141, 5.684, 28.805], [0.019, 7.093, 30.991], [1.997, 8.757, 30.982], [1.974, 9.932, 28.897], [3.978, 11.186, 25.15], [3.967, 1.378, 26.961], [5.995, 2.635, 26.877], [6.016, 4.198, 25.097], [3.996, 11.218, 28.813], [3.979, 1.379, 30.98], [6.147, 2.814, 31.132], [6.005, 4.205, 28.936], [3.989, 5.533, 25.139], [3.971, 7.101, 26.953], [6.013, 8.447, 26.983], [6.019, 9.926, 25.071], [3.839, 5.654, 28.827], [3.973, 7.094, 30.991], [5.992, 8.723, 30.959], [6.018, 9.931, 28.894]]}, "superlattice_after_relaxing": {"cell_A": [[7.99, 0.0, 0.0], [0.0, 11.3, 0.0], [0.0, 0.0, 31.962]], "symbols": ["Cd", "S", "Mg", "S", "Mg", "S", "Mg", "S", "Mg", "S", "Mg", "S", "Mg", "S", "Mg", "S", "Mg", "S", "Mg", "S", "Mg", "S", "Mg", "S", "Mg", "S", "Mg", "S", "Mg", "S", "Mg", "S", "Cd", "S", "Mg", "S", "Mg", "S", "Mg", "S", "Mg", "S", "Mg", "S", "Mg", "S", "Mg", "S", "Mg", "S", "Mg", "S", "Mg", "S", "Mg", "S", "Mg", "S", "Mg", "S", "Mg", "S", "Mg", "S", "Al", "P", "Al", "P", "Al", "P", "Al", "P", "Al", "P", "Al", "P", "Al", "Sb", "Al", "P", "Al", "P", "Al", "P", "Al", "Sb", "Al", "Sb", "Al", "P", "Al", "P", "Al", "Sb", "Al", "P", "Al", "P", "Al", "P", "Al", "P", "Al", "P", "Al", "P", "Al", "P", "Al", "Sb", "Al", "P", "Al", "P", "Al", "P", "Al", "Sb", "Al", "Sb", "Al", "P", "Al", "P", "Al", "Sb", "Al", "P"], "positions_A": [[0.018, 11.431, 0.859], [0.007, 1.295, 3.139], [1.997, 2.662, 3.043], [1.958, 4.048, 0.971], [0.005, 11.108, 5.063], [7.993, 1.288, 7.015], [2.009, 2.681, 7.056], [2.008, 4.09, 5.043], [0.001, 5.518, 1.155], [-0.002, 6.903, 3.147], [1.993, 8.296, 3.021], [1.997, 9.804, 1.062], [0.004, 5.489, 5.127], [0.002, 6.9, 7.115], [2.003, 8.3, 7.061], [2.004, 9.698, 5.048], [3.998, -0.141, 1.221], [3.995, 1.275, 3.19], [5.999, 2.647, 3.129], [6.033, 4.032, 1.093], [3.994, -0.182, 5.138], [3.995, 1.249, 7.117], [5.984, 2.674, 7.079], [5.987, 4.098, 5.091], [3.996, 5.451, 1.112], [4.003, 6.894, 3.09], [6.004, 8.314, 2.989], [6.005, 9.796, 0.99], [3.996, 5.507, 5.096], [3.996, 6.888, 7.1], [5.989, 8.302, 7.05], [5.99, 9.703, 5.031], [0.001, 11.148, 9.109], [0.002, 1.297, 11.197], [2.009, 2.68, 11.097], [1.997, 4.068, 9.08], [0.0, 11.129, 13.151], [7.986, 1.286, 15.155], [1.999, 2.761, 15.172], [2.0, 4.076, 13.1], [0.001, 5.487, 9.11], [0.001, 6.892, 11.115], [2.002, 8.295, 11.097], [2.06, 9.666, 9.082], [-0.001, 5.475, 13.107], [-0.005, 6.925, 15.105], [1.993, 8.392, 15.141], [1.995, 9.721, 13.077], [3.995, -0.157, 9.112], [3.994, 1.248, 11.111], [5.981, 2.671, 11.084], [5.994, 4.072, 9.084], [3.994, -0.176, 13.1], [3.997, 1.278, 15.096], [5.989, 2.764, 15.119], [5.989, 4.082, 13.063], [3.995, 5.488, 9.108], [3.994, 6.878, 11.126], [5.988, 8.296, 11.101], [5.931, 9.665, 9.08], [3.995, 5.48, 13.129], [3.996, 6.933, 15.127], [5.994, 8.41, 15.166], [5.994, 9.721, 13.087], [0.01, 0.007, 17.112], [0.023, 1.534, 18.929], [1.99, 2.937, 18.972], [1.997, 4.388, 17.099], [-0.002, 0.208, 20.922], [0.034, 1.538, 22.966], [1.865, 3.089, 22.965], [1.961, 4.344, 20.906], [-0.002, 5.692, 17.085], [0.021, 7.279, 18.865], [1.988, 8.654, 18.97], [1.998, 10.015, 17.044], [0.137, 5.844, 20.732], [0.018, 7.249, 22.935], [1.998, 8.916, 22.967], [1.972, 10.107, 20.895], [3.982, 11.316, 17.055], [3.966, 1.538, 18.857], [5.993, 2.82, 18.818], [5.988, 4.382, 17.032], [3.998, 11.39, 20.748], [3.978, 1.544, 22.931], [6.145, 2.98, 23.117], [6.009, 4.353, 20.907], [3.993, 5.703, 17.109], [3.97, 7.27, 18.919], [6.0, 8.617, 19.016], [5.989, 10.018, 17.096], [3.84, 5.798, 20.78], [3.974, 7.249, 22.945], [5.99, 8.883, 22.953], [6.018, 10.103, 20.906], [0.02, 0.163, 24.949], [0.021, 1.539, 26.872], [1.989, 2.914, 26.909], [1.975, 4.361, 25.007], [0.001, 0.17, 28.818], [0.032, 1.572, 30.773], [1.904, 3.005, 30.814], [1.979, 4.363, 28.83], [0.005, 5.723, 25.083], [0.02, 7.263, 26.882], [1.975, 8.63, 26.901], [1.972, 10.092, 25.017], [0.141, 5.858, 28.761], [0.032, 7.211, 30.979], [2.009, 8.843, 30.895], [1.976, 10.083, 28.845], [3.979, 11.352, 25.07], [3.97, 1.537, 26.893], [5.994, 2.805, 26.836], [6.015, 4.361, 25.044], [3.996, 11.375, 28.75], [3.959, 1.429, 30.978], [6.097, 2.878, 31.025], [5.993, 4.385, 28.906], [3.988, 5.698, 25.062], [3.97, 7.266, 26.873], [6.013, 8.603, 26.918], [6.018, 10.087, 25.013], [3.837, 5.845, 28.76], [3.968, 7.193, 30.975], [5.987, 8.777, 30.835], [6.015, 10.08, 28.834]]}, "run_times": ["r²SCAN+rVV10 relaxation of a strained layer in VASP, 2 runs (32 atoms): 1,022 to 1,475 s each on 16 vCPUs (AMD EPYC).", "r²SCAN and HSE06 levels of a strained layer in VASP, 2 runs (32 atoms): 579 to 955 s each on 16 vCPUs (AMD EPYC).", "r²SCAN levels of a strained layer, without and with spin–orbit coupling, in VASP, 2 runs (32 atoms): 328 to 467 s each on 16 vCPUs (AMD EPYC, Intel Xeon).", "r²SCAN relaxation of the superlattice in VASP (128 atoms): 4,484 s on 60 vCPUs (AMD EPYC)."]}